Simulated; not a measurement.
{"formula": "RbCuZrS3", "space_group": "Cmcm", "property": "the gap and the moments in a hybrid functional", "method": {"name": "a hybrid functional, starting from the crystal as relaxed in r²SCAN", "program": "dft", "settings": {"hybrid": "PBE0"}, "run_in": "PBE0", "as_run": ["The DFT code calculated the crystal as relaxed in r²SCAN, with no atom moved, in PBE0, which has 25% exact exchange at every range, with the rest of exchange and correlation from PBE."], "in_general": "Bands and any moments are made self-consistent in the hybrid from the ground state's magnetic order, with atoms held and without spin–orbit coupling. The less a crystal screens, the more exact exchange it needs. In our tests against 125 nonmagnetic solids' measured gaps, HSE06 was mostly nearer where PBE0 gave under 5 eV, which averaged 0.5 too wide. PBE0 was nearer above. Beyond 6.5 eV both fell short. The DFT code gives the levels and the moments, and our own scripts find the band edges among them."}, "notes": ["The DFT code calculated the crystal as relaxed in r²SCAN, with no atom moved, in PBE0, which has 25% exact exchange at every range, with the rest of exchange and correlation from PBE."], "structure": {"cell": {"a": 3.767, "b": 14.742, "c": 9.83}, "sites": [["Rb", "4c", 0, 0.2571, 0.25], ["Cu", "4c", 0, 0.5345, 0.25], ["Zr", "4a", 0, 0, 0], ["S", "4c", 0, 0.9416, 0.25], ["S", "8f", 0, 0.3841, 0.553]], "relaxed_in": "r²SCAN", "starting_structure": "a calculated one from the Alexandria database"}, "values": {"band_gap_by_PBE0_in_eV": 2.19}, "notes_on_the_results": {"notes": ["Band gap (PBE0): 2.19 eV, direct, at Γ. The conduction bands are as low at the zone-boundary point k = (0, 1, 0), to within 0.01 eV. r²SCAN's own gap is 0.85 eV, and direct. Here k is in the reciprocal axes of the conventional cell."]}, "run_times": {"this_calculation": ["PBE0 single point (12 atoms, 81 k-points): 18 s on 16 vCPUs (AMD EPYC).", "PBE0 single point with band energies (12 atoms, 81 k-points, bands at 5 k-points): 35 s on 16 vCPUs (AMD EPYC).", "Together these used 14 vCPU-minutes."]}}